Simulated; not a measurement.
{"formula": "V4CrAl3", "space_group": "Pmmm", "property": "relaxed structure and formation energy", "method": {"name": "r²SCAN", "program": "dft", "known_error": "On magnetic metals in our tests, it missed measured formation enthalpies by 0.08 eV per atom and volumes by 2% on average. Its competing phases and elements may have used any of our builds. Put on one zero, their energies agreed within 0.13 meV per atom in nine of ten, but about one magnetic run in fifty ended in another state."}, "notes": ["A learned potential took the relaxation's first steps, and DFT finished it. No distortion of lower symmetry was looked for, except any that an order of spins or orbitals brings, so the crystal may be unstable against one.", "In our tests the cohesive energies of 22 transition metals missed by 0.4 eV per atom on average, and a compound carries its elements' errors in proportion.", "The states at the Fermi level are averaged over about 0.1 eV.", "A label such as V1 counts that element's sites, in the structure's order.", "The formation energy is relative to bcc V, antiferromagnetic bcc Cr and fcc Al.", "Our list of phases has no other structure of this formula, so none was compared.", "r²SCAN puts the magnetic metals Cr, Fe and Co too low in energy beside many of their compounds, so one that has been made can seem unstable, most of all where that element is among its competing phases. In our tests, the formation energies of CoSb, Co₂P, Zr₂Co, HfCo₂, FeGe, FeSi and Cr₃Si lay about 0.1 to 0.2 eV per atom above measured ones, but those of Pt's alloys with Cr or Fe (CrPt₃, FePt, FePt₃ and Fe₃Pt) lay about as far below.", "r²SCAN can give a metal moments that are too large, or that the real one lacks, and can choose the wrong order.", "r²SCAN's large moments on V made several metals' volumes over 5% too large in our tests."], "structure": {"cell": {"a": 3.387, "b": 4.079, "c": 8.315}, "sites": [["V", "2q", 0, 0, 0.2483], ["V", "2t", 0.5, 0.5, 0.2574], ["Cr", "1b", 0.5, 0, 0], ["Al", "1d", 0.5, 0, 0.5], ["Al", "1e", 0, 0.5, 0], ["Al", "1g", 0, 0.5, 0.5]], "relaxed_in": "r²SCAN", "before_relaxation": {"source": "a calculated one from the Alexandria database", "space_group": "Pmmm", "cell": {"a": 3.287, "b": 4.05, "c": 8.311}, "sites": [["V", "2q", 0, 0, 0.24], ["V", "2t", 0.5, 0.5, 0.252], ["Cr", "1b", 0.5, 0, 0], ["Al", "1d", 0.5, 0, 0.5], ["Al", "1e", 0, 0.5, 0], ["Al", "1g", 0, 0.5, 0.5]]}}, "values": {"formation_energy_eV_per_atom": -0.21, "energy_above_hull_meV_per_atom": 81, "cohesive_energy_eV_per_atom": 4.33, "band_gap_eV": 0.0, "states_at_fermi_level_per_eV_per_atom": 0.63, "unenhanced_sommerfeld_coefficient_mJ_per_K2_per_mol_of_atoms": 1.48, "density_g_per_cm3": 4.87, "volume_Å3_per_atom": 14.36, "magnetic_order": "antiferromagnetic", "kind_of_order_is_decided_in_this_method": true, "net_moment_μB_per_formula_unit": 0.0, "dimensions_of_bonding": 3, "is_polar": false, "nearest_neighbours_Å": {"V–Al": 2.63, "Al–Al": 2.65, "Cr–Al": 2.65, "V–V": 2.65}, "neighbours": {"V1": "4 V at 2.65 Å, 2 Cr at 2.67 Å and 6 Al (2 at 2.69, 2 at 2.90 and 2 at 2.92 Å) [cuboctahedron]", "V2": "6 Al (2 at 2.63, 2 at 2.73 and 2 at 2.87 Å), 4 V at 2.65 Å and 2 Cr at 2.96 Å", "Cr": "4 Al at 2.65 Å and 8 V (4 at 2.67 and 4 at 2.96 Å)", "Al1": "4 Al at 2.65 Å and 8 V (4 at 2.69 and 4 at 2.87 Å) [cuboctahedron]", "Al2": "4 Cr at 2.65 Å and 8 V (4 at 2.73 and 4 at 2.90 Å) [cuboctahedron]", "Al3": "8 V (4 at 2.63 and 4 at 2.92 Å) and 4 Al at 2.65 Å [cuboctahedron]"}, "shortest_distances_of_other_pairs_Å": {"Cr–Cr": 3.39}, "lowest_mixture_of_other_formulas": [{"formula": "VAl", "space_group": "P2_1/m", "share_of_atoms": 0.531, "formation_energy_eV_per_atom": -0.351, "structure_is_from": "OQMD"}, {"formula": "V3Al", "space_group": "Fm-3m", "share_of_atoms": 0.312, "formation_energy_eV_per_atom": -0.278, "structure_is_from": "our own calculations"}, {"formula": "Cr4Al", "space_group": "I4/m", "share_of_atoms": 0.156, "formation_energy_eV_per_atom": -0.113, "structure_is_from": "Alexandria"}], "energy_above_that_mixture_meV_per_atom": 81}, "notes_on_the_results": {"notes": ["The hull is built from a list of measured and predicted phases of these elements, in the same method. Most of those were relaxed by a learned potential and then loosely by DFT, which in a few left the potential's cell as it was. Where a further search of such a phase's structure and magnetic order ended lower and lowers the hull, that result counts."]}, "run_times": {"relaxation_and_ground_state": ["The learned potential PET-OMat, first guess at the structure, which DFT may not use (8 atoms): 7 s on 4 vCPUs (Intel Xeon).", "r²SCAN single point (8 atoms, 80 k-points, spin-polarised): 30 s on 4 vCPUs (Intel Xeon).", "r²SCAN relaxation, 2 runs (spin-polarised, 7 steps): 10 s (8 atoms, 378 k-points) and 27 s (16 atoms, 180 k-points) on 16 vCPUs.", "r²SCAN single point, 14 runs (8 atoms, light settings): from 10 s (288 k-points) to 55 s (288 k-points, spin-polarised) on 4 vCPUs (Intel Xeon), summing to 6.1 min.", "r²SCAN single point, 28 runs (spin-polarised): from 6 s (16 atoms, 168 k-points, light settings) to 23 s (16 atoms, 396 k-points) on 16 vCPUs, summing to 6.1 min.", "r²SCAN single point with band energies (16 atoms, 396 k-points, bands at 206 k-points, spin-polarised): 42 s on 16 vCPUs (Intel Xeon).", "Together these used 2.4 vCPU-hours."]}}